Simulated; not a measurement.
{"formula": "TiW", "space_group": "Fd-3m", "property": "optical response and colour of a metal", "method": {"name": "r²SCAN", "program": "dft", "known_error": "In our tests on 21 metals, its reflectance near 633 nm missed the measured one by 4 percentage points in the median, but by 19 to 28 in copper, TiN and AuAl₂, and in an earlier test by 38 in VN."}, "notes": ["The spectrum is that of independent particles, without local fields or spin–orbit coupling. The free electrons' damping isn't calculated, but taken as 0.1 eV. The transitions between bands are smeared by 0.1 eV, and their lifetimes, which would smooth peaks and dips, are left out.", "A reflectance is a flat surface's at normal incidence, and the colour is that of its mirror reflection in daylight. They and ε are means over polarisations. The film is free-standing and has that mean ε, and the sunlight is AM1.5G. The sphere is far smaller than the wavelength, and a value for a range is a mean over photon energy.", "These are the figures of the magnetic order that is given, and can change much with that order. The plasma energy and colour can be far off if the moments are false.", "The lowest plasmon is taken as the first energy at which ε₁ rises through zero with an ε₂ under 2, or under 5 if that zero is sharp. The strongest peak of energy loss can lie far higher. Over 8 eV ε₁ often grazes zero, so the plasmon can be many eV wide, and another zero could have counted. Its energy hasn't been tested against measurement.", "The remaining notes are on the crystal's structure and ground state.", "r²SCAN can give a metal moments that are too large, or that the real one lacks, and can choose the wrong order."], "structure": {"origin_choice": 2, "cell": {"a": 6.366}, "sites": [["Ti", "8a", 0.125, 0.125, 0.125], ["W", "8b", 0.375, 0.375, 0.375]], "relaxed_in": "r²SCAN", "starting_structure": "an ordered model of a disordered alloy, made by putting other elements into a structure from the Materials Project or the Crystallography Open Database and relaxing it with the learned potential PET-OMat"}, "values": {"unscreened_plasma_energy_of_free_electrons_eV": 6.54, "lowest_plasmon_eV": 10.33, "interband_onset_eV": null, "reflectance_percent": {"450 nm": 47, "550 nm": 49, "633 nm": 53, "650 nm": 53}, "permittivity_at_633_nm": {"ε1": -0.02, "ε2": 19}, "interband_ε2": {"0.5 eV": 26, "0.75 eV": 21, "1 eV": 21, "1.25 eV": 19, "1.5 eV": 21, "2 eV": 18, "3 eV": 16, "5 eV": 20}, "plasmonic_quality_−ε1/ε2_at_633_nm": 0.0, "colour_CIELAB": {"L*": 76, "a*": 2, "b*": 3, "C*": 3}, "sunlight_absorbed_by_an_opaque_piece_percent": 40, "daylight_through_a_10_nm_film_percent": 26, "absorption_of_a_small_sphere_in_water_um2_per_um3": {"400 to 700 nm": 13, "700 to 1350 nm": 6.0}, "mean_interband_ε2_from_800_to_2500_nm": 21}, "ground_state": {"method": "r²SCAN", "program": "dft", "energy_above_hull_meV_per_atom": 36, "magnetic_order": "ferromagnetic"}, "notes_on_the_results": {"notes": ["The mean ε₁ first rises through zero at 1.96 eV, but with an ε₂ of 19 that is too damped to count as a plasmon. The lowest zero that is sharp, or has little loss, is the plasmon at 10.33 eV.", "Up to 8 eV, the mean ε₂ of the transitions between bands has a local peak of 24 at 4.7 eV. It is already over 1 at 0.3 eV, the lowest energy that is looked at, so no onset is given. A clear window, in which it stays under 1 just above the plasmon, is looked for only where the plasmon lies under 5 eV.", "The absorption of a small sphere of it in water has no strong, clear peak between 0.5 and 5 eV. The sphere's plasmon needs ε₁ near −3.5 and a small ε₂."]}, "run_times": {"this_property": ["r²SCAN single point with independent-particle optics (4 atoms, 3,456 k-points, 41 empty bands, spin-polarised): 2.9 min on 4 vCPUs (AMD EPYC)."]}}